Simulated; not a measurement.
{"formula": "V5O9", "space_group": "P-1", "property": "surface energy and work function", "of": {"face": "(1 0 -2)", "terminations": ["half a plane of O, with 2 O at 0.30 Å and O at 0.56 Å beneath it as cut", "half a plane of O, with 2 O at 0.29 Å and O at 0.56 Å beneath it as cut"]}, "method": {"name": "r²SCAN on a slab", "program": "dft", "known_error": "In our r²SCAN tests on four faces of Fe and Ni, work functions were 0.25 to 1.0 eV too low, and Fe's mean surface energy matched measurement; other magnets' are untested."}, "notes": ["The slab was started in the crystal's magnetic order, and no other was tried at the face.", "The surface stress is rough: in our test on one face of a metal, it went from 0.8 to 1.9 N/m with the mesh and the thickness.", "The moments are sizes, for each element's outermost atoms, however deep those lie. Each is within a sphere whose radius is about 0.4 of its atom's shortest bond, so a change in that bond at the face changes the value by that alone.", "The cut leaves half of one plane on each side, and a face that ends in a whole plane can have very different values.", "The cut breaks 16.4 V–O (1.77 to 2.14 Å) bonds per nm², for the two new faces together.", "The slab's two sides differ, so its energy and stress are their means, and any pair of numbers is in the order of the terminations.", "The slab's atoms weren't shaken in DFT, so any distortion that orders the orbitals at the face may have been missed. In our tests with a U on six faces whose ions have a choice of orbitals, shaking lowered two surface energies, by 12 and 23%.", "The slab is bare and stoichiometric. A learned potential (PET-OMat) chose its cut and starting positions, from which r²SCAN relaxed it, with its middle held. A reconstruction may have been missed, and no other thickness was tried.", "The remaining notes are on the crystal's structure and ground state.", "Without a U, r²SCAN can turn an insulating oxide or halide with moments into a metal.", "r²SCAN can give a metal moments that are too large, or that the real one lacks, and can choose the wrong order."], "caution": "Some of these results are doubtful; see the notes after them.", "values": {"mean_surface_energy_J_per_m2": 1.0, "work_function_eV": [4.87, 4.86], "mean_tensile_surface_stress_averaged_over_directions_N_per_m": 1.0, "outer_atoms_move_out_from_slab_middle_A": [{"O": -0.01}, {"O": -0.01}], "moment_within_spheres_of_topmost_atoms_μB": [{"V": 0.98}, {"V": 0.99}], "their_moment_within_spheres_in_the_crystal_μB": [{"V": 0.99}, {"V": 0.99}]}, "structure": {"cell": {"a": 5.484, "b": 6.984, "c": 8.365, "alpha": 69.44, "beta": 74.99, "gamma": 70.58}, "sites": [["V", "1a", 0, 0, 0], ["V", "1c", 0, 0.5, 0], ["V", "2i", 0.2769, 0.1786, 0.5766], ["V", "2i", 0.28, 0.677, 0.5785], ["V", "2i", 0.3424, 0.666, 0.2016], ["V", "2i", 0.3502, 0.1569, 0.205], ["O", "2i", 0.0274, 0.6863, 0.7593], ["O", "2i", 0.059, 0.705, 0.419], ["O", "2i", 0.0894, 0.6921, 0.0788], ["O", "2i", 0.2581, 0.9654, 0.1393], ["O", "2i", 0.2853, 0.9918, 0.7999], ["O", "2i", 0.312, 0.9694, 0.46], ["O", "2i", 0.375, 0.3478, 0.9779], ["O", "2i", 0.4068, 0.3507, 0.3234], ["O", "2i", 0.4198, 0.3656, 0.6337]], "relaxed_in": "r²SCAN", "starting_structure": "a calculated one from the Materials Project", "slab": {"atoms": 112, "thickness_A": 11.5, "surface_cell": {"a": 6.98, "b": 13.95, "gamma": 91.6}}}, "ground_state": {"method": "r²SCAN", "program": "dft", "energy_above_hull_meV_per_atom": 0, "magnetic_order": "ferromagnetic"}, "notes_on_the_results": {"notes": ["In r²SCAN+U (U = 1 eV on V) the crystal has a gap of 0.31 eV. Here it's relaxed and cut without the U, which our slabs keep only for closed shells, or for magnets with a clear gap. The slab's d or f electrons may still have settled in other orbitals than the crystal's, which isn't checked directly.", "Another cut of this face gives 1.02 J/m², as the mean of its two sides.", "The remaining notes are on the crystal's structure and ground state.", "The crystal's relaxation began in space group P1 with 28 atoms in the primitive cell, and ended within 0.03 Å of the higher symmetry of space group P-1."]}, "run_times": {"this_property": ["The learned potential PET-OMat, first guess at the structure, which DFT may not use (28 atoms): 11 s on 4 vCPUs (AMD EPYC).", "The learned potential PET-OMat, screening and relaxations of candidate slabs, 4 runs: from 87 s (at most 96 atoms, 1 face) to 5.0 min (at most 96 atoms, 12 faces) on 16 vCPUs, summing to 11 min.", "r²SCAN relaxation in a fixed cell, 6 runs (spin-polarised, cell with vacuum): from 3.3 min (56 atoms, 42 k-points, 10 steps) to 26 min (112 atoms, 18 k-points, 11 steps) on 16 vCPUs, summing to 78 min.", "r²SCAN single point, 9 runs (spin-polarised): from 2.3 min (28 atoms, 720 k-points) to 23 min (112 atoms, 32 k-points, cell with vacuum) on 16 vCPUs, summing to 69 min.", "Together these used 42 vCPU-hours.", "These runs were for 6 cuts of its faces together."]}}